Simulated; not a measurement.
{"formula": "Cr2GeS4", "space_group": "Fd-3m", "property": "relaxed structure and formation energy", "method": {"name": "r²SCAN", "program": "dft", "known_error": "On magnetic metals in our tests, it missed measured formation enthalpies by 0.08 eV per atom and volumes by 2% on average. Its competing phases and elements may have used one too. Put on one zero, their energies agreed within 0.13 meV per atom in nine of ten, but about one magnetic run in fifty ended in another state."}, "notes": ["A learned potential took the relaxation's first steps, and DFT finished it. No distortion of lower symmetry was looked for, except any that an order of spins or orbitals brings, so the crystal may be unstable against one.", "The hull is built from a list of measured and predicted phases of these elements, in the same method. Most of those were relaxed by a learned potential and then loosely by DFT, which in a few left the potential's cell as it was.", "In our tests the cohesive energies of 22 transition metals missed by 0.4 eV per atom on average, and a compound carries its elements' errors in proportion.", "The states at the Fermi level are averaged over about 0.1 eV.", "Our list of phases has no other structure of this formula, so none was compared.", "Without a U, r²SCAN can turn an insulating sulfide or selenide with moments into a metal, as r²SCAN did GaV₄S₈ in our tests, though most such metals had no gap in HSE06 either.", "r²SCAN can give a metal moments that are too large, or that the real one lacks, and can choose the wrong order."], "values": {"formation_energy_eV_per_atom": -0.746, "energy_above_hull_meV_per_atom": 86, "cohesive_energy_eV_per_atom": 3.98, "band_gap_eV": 0.0, "states_at_fermi_level_per_eV_per_atom": 0.36, "unenhanced_sommerfeld_coefficient_mJ_per_K2_per_mol_of_atoms": 0.85, "density_g_per_cm3": 3.73, "volume_Å3_per_atom": 19.4, "magnetic_order": "ferromagnetic", "kind_of_order_is_decided_in_this_method": true, "net_moment_μB_per_formula_unit": 6.0, "dimensions_of_bonding": 3, "is_polar": false, "nearest_neighbours_Å": {"Cr–S": 2.43, "Ge–S": 2.48}, "neighbours": {"Cr": "6 S at 2.43 Å [CrS₆ octahedron, angles 83 to 97°]", "Ge": "4 S at 2.48 Å [GeS₄ tetrahedron]", "S": "3 Cr at 2.43 Å and 1 Ge at 2.48 Å"}, "shortest_distances_of_other_pairs_Å": {"Cr–Cr": 3.63}, "lowest_mixture_of_other_formulas": [{"formula": "Cr2S3", "space_group": "R-3", "share_of_atoms": 0.714, "formation_energy_eV_per_atom": -1.044, "structure_is_from": "the Materials Project"}, {"formula": "GeS2", "space_group": "P2_1/c", "share_of_atoms": 0.214, "formation_energy_eV_per_atom": -0.402, "structure_is_from": "the Materials Project"}, {"formula": "Ge", "share_of_atoms": 0.071}], "energy_above_that_mixture_meV_per_atom": 86}, "structure": {"origin_choice": 2, "cell": {"a": 10.28}, "sites": [["Cr", "16c", 0, 0, 0], ["Ge", "8b", 0.375, 0.375, 0.375], ["S", "32e", 0.2356, 0.2356, 0.2356]], "relaxed_in": "r²SCAN", "before_relaxation": {"source": "a calculated one from the Open Quantum Materials Database", "space_group": "Fd-3m", "origin_choice": 2, "cell": {"a": 10.265}, "sites": [["Cr", "16c", 0, 0, 0], ["Ge", "8b", 0.375, 0.375, 0.375], ["S", "32e", 0.2351, 0.2351, 0.2351]]}}, "notes_on_the_results": {"notes": ["Through its 6 S, Cr shares edges with 6 Cr, and corners with 6 Ge. Through its 4 S, Ge shares corners with 12 Cr.", "The formation energy is relative to antiferromagnetic bcc Cr, diamond Ge and orthorhombic S₈."]}, "run_times": {"relaxation_and_ground_state": ["The learned potential PET-OMat, first guess at the structure, which DFT may not use (14 atoms): 10 s on 4 vCPUs (AMD EPYC).", "r²SCAN single point, 4 runs (14 atoms): from 11 s (4×4×4 k-mesh, spin-polarised) to 17 s (7×7×7 k-mesh, spin-polarised) on 4 vCPUs (AMD EPYC), summing to 50 s.", "r²SCAN single point, 6 runs (spin-polarised): from 9 s (14 atoms, 8×8×8 k-mesh) to 46 s (28 atoms, 256 k-points) on 16 vCPUs (AMD EPYC), summing to 1.9 min.", "r²SCAN relaxation, 2 runs (spin-polarised): 7 s (14 atoms, 5×5×5 k-mesh, 5 steps) and 26 s (28 atoms, 32 k-points, 6 steps) on 16 vCPUs (AMD EPYC).", "r²SCAN single point with band energies, 5 runs (14 atoms, 8×8×8 k-mesh, spin-polarised): from 12 s (bands at 30 k-points) to 15 s (bands at 10 k-points) on 16 vCPUs (AMD EPYC), summing to 68 s.", "Together these used 61 vCPU-minutes."]}}